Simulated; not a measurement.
{"formula": "VOF2", "space_group": "P2_1/c", "property": "refractive index and optical absorption", "method": {"name": "r²SCAN+U by independent particles, moved to HSE06's gap, without excitons, local fields, phonons or spin–orbit coupling", "program": "dft", "known_error": "We have no test on magnets, and in our tests on 54 other crystals with direct gaps over 1.2 eV, it missed the refractive index measured below the gap by 3% on average."}, "notes": ["In a magnet one shift for all transitions is crude, and those within an ion's own shell, which colour many such crystals, are missing.", "The onsets share the error of HSE06's gap. In our tests on seven magnetic oxides of Ti or V, HSE06's gap was 0.9 to 2.2 eV wider than the measured one.", "Coordinates of k are in the reciprocal axes of the conventional cell.", "The remaining notes are on the crystal's structure and ground state.", "In our tests on five chlorides and bromides, the gap in r²SCAN with a U was up to 1.5 eV too narrow. We have tested no fluoride, whose gap may be several eV too narrow.", "r²SCAN+U can choose the wrong magnetic order, or give one to a crystal that really has none.", "A U can give moments to a compound with one d electron that really has none, as it does the metal SrVO₃, and VO₂, whose ions really pair."], "caution": "The crystal's structure or ground state is in some doubt; see the notes after the results.", "values": {"refractive_index_at_long_wavelengths": 1.79, "electronic_permittivity": 3.21, "refractive_index_at_589_nm": 1.83, "refractive_index_at_589_nm_by_polarisation": {"perpendicular to the bc plane": 1.64, "along b": 1.65, "along c": 2.15}, "birefringence_at_long_wavelengths": 0.469, "birefringence_at_589_nm": 0.508, "abbe_number": 31, "onset_of_direct_absorption_at_1_per_μm_eV": 4.74, "onset_above_band_gap_eV": 1.05, "onset_of_direct_absorption_at_10_per_μm_eV": 5.67, "direct_absorption_at_589_nm_per_μm": 0, "efficiency_of_an_ideal_solar_cell_0.5_μm_thick_by_direct_absorption_percent": 0.1}, "structure": {"cell": {"a": 5.275, "b": 5.094, "c": 7.361, "beta": 93.58}, "sites": [["V", "4e", 0.2498, 0.2309, 0.2113], ["O", "4e", 0.2502, 0.1645, 0.9978], ["F", "4e", 0.0638, 0.5676, 0.7964], ["F", "4e", 0.4386, 0.558, 0.2036]], "relaxed_in": "r²SCAN+U (U = 1 eV on V)", "starting_structure": "a calculated one from the Alexandria database"}, "ground_state": {"method": "r²SCAN+U", "program": "dft", "energy_above_hull_meV_per_atom": 27, "magnetic_order": "antiferromagnetic"}, "notes_on_the_results": {"notes": ["Every transition is moved up by 1.72 eV, which makes the least direct gap 3.69 eV, as in HSE06. That is also its band gap.", "The transition across r²SCAN+U's least direct gap, at the zone-boundary point k = (0.5, 0.5, 0), is forbidden or nearly so: its Kane energy 2|p|²/m is under 0.01 eV. The first transition at that point whose mean Kane energy is 1 eV or more lies 2.23 eV higher.", "Direct absorption that is under 1 per μm, but can still matter in a thick piece, begins at the least direct gap of 3.69 eV.", "Some polarisation reaches 1 per μm at 4.53 eV, and at 5.80 eV all of them do, a spread of 1.27 eV. The first polarisation lies along b and the last perpendicular to the ab plane, 90° apart. In between, the strongest absorption falls back to 0.80 per μm, at 4.68 eV.", "Up to 11 eV, the mean ε₂, smoothed by 0.1 eV, has peaks of 4.0 at 6.8 eV, 5.2 at 7.7 eV and 3.5 at 9.3 eV.", "The remaining notes are on the crystal's structure and ground state.", "The crystal lies 27 meV per atom above another structure of this formula, one from our own calculations in space group Cc."]}, "run_times": {"this_property": ["HSE06 single point with band energies (16 atoms, 32 k-points, bands at 1 k-point, spin-polarised): 33 s on 16 vCPUs (Intel Xeon).", "r²SCAN+U single point with independent-particle optics (16 atoms, 200 k-points, 100-point k-mesh for the optics, 131 bands, k·p interpolation between the k-points, spin-polarised): 67 s on 16 vCPUs (Intel Xeon).", "r²SCAN+U single point with independent-particle optics (16 atoms, 200 k-points, 1 k-point for the optics, 43 empty bands, spin-polarised): 68 s on 16 vCPUs (Intel Xeon).", "Together these used 45 vCPU-minutes."]}}